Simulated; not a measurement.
{"formula": "NaPdF3", "space_group": "P2_1/m", "property": "Bader charges", "method": {"name": "r²SCAN, with Bader's analysis of the density", "program": "our DFT code", "known_error": "In our tests on over 100 crystals, our DFT code's and VASP's mean charges of an element differed by 0.01 e in the median, and by about 0.3 e at most, in perchlorates, where our DFT code's match a calculation with all the electrons."}, "notes": ["Sites are numbered by element in the order of the structure's list, and are given only where an element's atoms differ by 0.05 e or more.", "A Bader charge is not an oxidation state: in a salt it's usually smaller, and in an alloy it also counts how the atoms share the space.", "Our own script averages the atoms' charges, and gives any maximum of the density on a bond between two like atoms of a non-metal or metalloid to those atoms."], "caution": "The crystal's structure or ground state is in some doubt; see the notes after the results.", "values": {"mean_charges_e": {"Na": 0.91, "Pd": 1.13, "F": -0.68}, "charges_of_unlike_sites_e": {"F1": -0.63, "F2": -0.71}, "mean_basin_volumes_Å3": {"Na": 8.6, "Pd": 16.7, "F": 14.5}}, "structure": {"cell": {"a": 3.588, "b": 6.426, "c": 6.214, "beta": 101.61}, "sites": [["Na", "2e", 0.2809, 0.25, 0.571], ["Pd", "2a", 0, 0, 0], ["F", "2e", 0.3219, 0.25, 0.9783], ["F", "4f", 0.1913, 0.5211, 0.3187]], "relaxed_in": "r²SCAN", "starting_structure": "a calculated one from the Alexandria database"}, "ground_state": {"method": "r²SCAN", "program": "our DFT code", "energy_above_hull_meV_per_atom": 19, "magnetic_order": "none"}, "notes_on_the_results": {"notes": ["The remaining notes are on the crystal's structure and ground state.", "In our tests on compounds of Rh, Ir, Pd, Pt or Au with oxygen or a halogen, so narrow a gap in r²SCAN was typically 45 to 65% narrower than HSE06's, which may itself be too wide."]}, "run_times": {"this_property": ["Our DFT code, r²SCAN single point with Bader charges (10 atoms, 264 k-points): 27 s on 4 vCPUs (Intel Xeon)."]}}